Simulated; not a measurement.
{"formula": "Nb2SeSBr2", "space_group": "Imm2", "property": "orbital make-up of the electronic states", "method": {"name": "r²SCAN, with Löwdin's projections of the states", "program": "our DFT code", "known_error": "In our tests on 61 crystals, our DFT code and VASP agreed within 0.05 eV on a centre and 1 point on a share nine times in ten, but another choice of orbitals often changes a share by 10 to 60% of itself, and typically moves a centre by 0.1 eV, or by 0.3 for an early metal's d and 0.7 for a metal's p."}, "notes": ["Our DFT code projects the states on free atoms' orbitals, made orthogonal by Löwdin's method, and our own script averages over energy, so counts and shares are approximate.", "A shell's centre is the mean energy of the middle 80% of its filled states, over all its element's atoms, and its marks are the means around their 10% and 90% points. Its count includes its share of the bonds, so a formally empty shell has one too.", "Energies are from the valence-band top, and states are counted down to −17 eV. A shell may have gaps between its marks, so its centre is a mean and needn't be a level. Weight in a distant band can pull a mark far out, and the centre too.", "The shares of the highest filled and the lowest empty state are means over any states that are degenerate with them. Those within 0.3 eV can differ, since a flatter band nearby can outweigh that state.", "The rest of the states lies in shells that aren't named, such as most elements' outer s, or in no orbital, as between the atoms. Most metals' empty p shells aren't projected on, so their neighbours' counts and shares take in part of that weight.", "These states are calculated without spin–orbit coupling, which would split Br 4p and Se 4p."], "caution": "The crystal's structure or ground state is in some doubt; see the notes after the results.", "values": {"filled_shells": {"Nb 4d": {"electrons_per_atom": 4.0, "centre_eV": -2.81, "lower_mark_eV": null, "upper_mark_eV": -0.4}, "Se 4p": {"electrons_per_atom": 4.2, "centre_eV": -3.46, "lower_mark_eV": -5.3, "upper_mark_eV": -2.1}, "S 3p": {"electrons_per_atom": 4.4, "centre_eV": -3.6, "lower_mark_eV": -5.3, "upper_mark_eV": -2.0}, "Br 4p": {"electrons_per_atom": 5.3, "centre_eV": -3.99, "lower_mark_eV": -5.5, "upper_mark_eV": -2.4}}, "shares_within_0.3_eV_of_the_valence_band_top_percent": {"Nb 4d": 80, "S 3p": 9, "Br 4p": 4, "Se 4p": 3, "the rest": 4}, "shares_within_0.3_eV_of_the_conduction_band_bottom_percent": {"Nb 4d": 81, "Se 4p": 6, "Br 4p": 4, "S 3p": 3, "the rest": 6}, "shares_of_the_highest_filled_state_percent": {"Nb 4d": 81, "S 3p": 14, "Se 4p": 2, "Br 4p": 1, "the rest": 3}, "shares_of_the_lowest_empty_state_percent": {"Nb 4d": 78, "Br 4p": 6, "Se 4p": 5, "S 3p": 3, "the rest": 7}}, "structure": {"cell": {"a": 7.215, "b": 7.599, "c": 10.288}, "sites": [["Nb", "4c", 0.1895, 0, 0], ["Nb", "4d", 0, 0.2182, 0.1929], ["Se", "4c", 0.2533, 0, 0.2435], ["S", "4d", 0, 0.2604, 0.9648], ["Br", "4c", 0.2522, 0, 0.7219], ["Br", "4d", 0, 0.2712, 0.4693]], "relaxed_in": "r²SCAN", "starting_structure": "a calculated one, made by putting other elements into a structure from the Materials Project or the Crystallography Open Database and relaxing it with the learned potential PET-OMat"}, "ground_state": {"method": "r²SCAN", "program": "our DFT code", "energy_above_hull_meV_per_atom": 13, "magnetic_order": "none", "kind_of_order_is_decided_in_this_method": false}, "notes_on_the_results": {"notes": ["Part of Nb 4d lies far down, among the s bands, which pull its lower mark down to −7.8 eV, so that isn't given as a value.", "The remaining notes are on the crystal's structure and ground state.", "A rougher run with a net moment of 2 μB held in the primitive cell lay 15.0 meV per atom lower, so a state with moments probably lies lower.", "In r²SCAN, a gap as narrow as this crystal's is often half the real one, or less."]}, "run_times": {"this_property": ["Our DFT code, r²SCAN single point with density of states (12 atoms, 5×5×5 k-mesh, 10×10×10 k-mesh for the density of states): 57 s on 16 vCPUs (Intel Xeon)."]}}